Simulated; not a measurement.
{"formula": "Cs2TeS2", "space_group": "Cmc2_1", "property": "effective masses", "method": {"name": "r²SCAN+rVV10 without spin–orbit coupling or phonons, as the bare bands' conductivity masses, averaged over each edge's carriers at 300 K", "program": "The DFT code and BoltzTraP2 26.3.1", "known_error": "In our tests against HSE06 with spin–orbit coupling, r²SCAN's mean masses were 8% off for the electrons of 12 semiconductors and 13% off for the holes of nine, which were mostly too light."}, "notes": ["A carrier's mass is the harmonic mean over directions.", "The distance to the next band is the least at one k-point, among the states within 0.1 eV of the edge.", "Spin–orbit coupling on its heavy atoms can change the masses markedly.", "Coordinates of k are in the reciprocal axes of the conventional cell.", "The remaining notes are on the crystal's structure and ground state.", "The gap in r²SCAN+rVV10 is typically 20 to 30% too narrow, by our tests."], "structure": {"cell": {"a": 7.736, "b": 11.32, "c": 8.122}, "sites": [["Cs", "4a", 0, 0.0687, 0], ["Cs", "4a", 0, 0.3979, 0.196], ["Te", "4a", 0, 0.2803, 0.6526], ["S", "8b", 0.2377, 0.3344, 0.8304]], "relaxed_in": "r²SCAN+rVV10", "starting_structure": "a calculated one, made by putting other elements into a structure from the Materials Project or the Crystallography Open Database and relaxing it with the learned potential PET-OMat"}, "values": {"electron_mass_mₑ": 0.62, "electron_masses_by_direction_mₑ": {"along a": 0.35, "along c": 0.54, "along b": 10}, "electron_density_of_states_mass_mₑ": 1.4, "effective_density_of_conduction_states_at_300_K_per_cm3": 4.3e+19, "conduction_bottom_at": "zone-boundary point k = (0, 1, 0)", "distance_to_the_next_conduction_band_eV": 0.25, "hole_mass_mₑ": 2.9, "hole_masses_by_direction_mₑ": {"along a": 2.8, "along b": 2.9, "along c": 2.9}, "hole_density_of_states_mass_mₑ": 3.7, "effective_density_of_valence_states_at_300_K_per_cm3": 1.8e+20, "valence_top_at": "zone-boundary point k = (0, 1, 0)", "distance_to_the_next_valence_band_eV": 0.15}, "ground_state": {"method": "r²SCAN+rVV10", "program": "dft", "energy_above_hull_meV_per_atom": 0, "magnetic_order": "none"}, "run_times": {"this_property": ["r²SCAN+rVV10 single point with band energies, 2 runs (10 atoms, 36 k-points): 13 s (bands at 2 k-points) and 25 s (bands at 36 k-points) on 4 vCPUs (Intel Xeon).", "r²SCAN+rVV10 single point with band energies, 5 runs (10 atoms, 36 k-points): from 12 s (bands at 256 k-points) to 39 s (bands at 320 k-points) on 16 vCPUs, summing to 1.7 min.", "BoltzTraP2, band interpolation and Boltzmann transport (10 atoms, 4 bands, 665 irreducible k-points): 10 s on 4 vCPUs (Intel Xeon).", "Together these used 31 vCPU-minutes."]}}